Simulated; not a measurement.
{"formula": "C13H13N5O", "space_group": "P-1", "property": "effective masses", "method": {"name": "r²SCAN+rVV10 without spin–orbit coupling or phonons, as the bare bands' conductivity masses, averaged over each edge's carriers at 300 K", "program": "The DFT code and BoltzTraP2 26.3.1"}, "notes": ["A carrier's mass is the harmonic mean over directions.", "The distance to the next band is the least at one k-point, among the states within 0.1 eV of the edge.", "Coordinates of k are in the reciprocal axes of the conventional cell.", "The remaining notes are on the crystal's structure and ground state.", "In a crystal of molecules, the gap in r²SCAN+rVV10 was typically 35 to 45% narrower than by G₀W₀ in our tests."], "structure": {"cell": {"a": 7.228, "b": 7.939, "c": 9.927, "alpha": 78.41, "beta": 85.08, "gamma": 82.68}, "sites": [["C", "2i", 0.0196, 0.2226, 0.3635], ["C", "2i", 0.1053, 0.0114, 0.6848], ["C", "2i", 0.1437, 0.7488, 0.5514], ["C", "2i", 0.1752, 0.7933, 0.0541], ["C", "2i", 0.224, 0.5315, 0.9006], ["C", "2i", 0.2513, 0.4972, 0.0413], ["C", "2i", 0.2585, 0.3982, 0.8266], ["C", "2i", 0.2788, 0.861, 0.5449], ["C", "2i", 0.3071, 0.3279, 0.1095], ["C", "2i", 0.3288, 0.2885, 0.2624], ["C", "2i", 0.3232, 0.2318, 0.8914], ["C", "2i", 0.3445, 0.1983, 0.0326], ["C", "2i", 0.3602, 0.6785, 0.4071], ["H", "2i", 0.0368, 0.8074, 0.0136], ["H", "2i", 0.0839, 0.1204, 0.7372], ["H", "2i", 0.1427, 0.4289, 0.3917], ["H", "2i", 0.1738, 0.8717, 0.1325], ["H", "2i", 0.1744, 0.6607, 0.8492], ["H", "2i", 0.2328, 0.426, 0.7177], ["H", "2i", 0.278, 0.8344, 0.9703], ["H", "2i", 0.3533, 0.1281, 0.8337], ["H", "2i", 0.383, 0.1524, 0.2923], ["H", "2i", 0.3883, 0.068, 0.0859], ["H", "2i", 0.4304, 0.3659, 0.2881], ["H", "2i", 0.4415, 0.6199, 0.3289], ["H", "2i", 0.4606, 0.1286, 0.5769], ["O", "2i", 0.227, 0.6193, 0.1206], ["N", "2i", 0.0348, 0.0859, 0.2993], ["N", "2i", 0.1576, 0.3232, 0.3457], ["N", "2i", 0.1973, 0.6345, 0.4637], ["N", "2i", 0.2683, 0.9935, 0.6118], ["N", "2i", 0.4176, 0.8126, 0.4533]], "relaxed_in": "r²SCAN+rVV10", "starting_structure": "a measured one from the Crystallography Open Database"}, "values": {"electron_mass_mₑ": 4.2, "electron_masses_by_direction_mₑ": {"at 10° from [1−10]": 1.9, "at 5° from [111]": 7.3, "at 14° from [11−1]": 22}, "electron_density_of_states_mass_mₑ": 5.2, "effective_density_of_conduction_states_at_300_K_per_cm3": 3e+20, "conduction_bottom_at": "zone-boundary point k = (0.5, 0.5, 0.5)", "distance_to_the_next_conduction_band_eV": 0.08, "hole_mass_mₑ": 8.2, "hole_masses_by_direction_mₑ": {"at 26° from a": 5.4, "at 22° from b": 7.8, "at 21° from [1−11]": 18}, "hole_density_of_states_mass_mₑ": 8.5, "effective_density_of_valence_states_at_300_K_per_cm3": 6.2e+20, "valence_top_at": "zone-boundary point k = (0, 0.5, 0.5)", "distance_to_the_next_valence_band_eV": 0.0}, "ground_state": {"method": "r²SCAN+rVV10", "program": "dft", "energy_above_hull_meV_per_atom": 190, "magnetic_order": "none"}, "notes_on_the_results": {"on_the_method": {"known_error": "We have no test on crystals of molecules or on bands as narrow as its electrons' and holes', whose masses depend strongly on the functional, and whose real carriers often hop as small polarons."}}, "run_times": {"this_property": ["r²SCAN+rVV10 single point with band energies, 6 runs (64 atoms, 18 k-points): from 6 s (bands at 1 k-point) to 3.6 min (bands at 320 k-points) on 16 vCPUs (Intel Xeon), summing to 7.2 min.", "BoltzTraP2, band interpolation and Boltzmann transport (64 atoms, 7 bands, 347 irreducible k-points): 5 s on 4 vCPUs (AMD EPYC).", "Together these used 1.9 vCPU-hours."]}}